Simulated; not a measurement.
{"formula": "Cd4BeSe5", "space_group": "I-4", "property": "point defect", "of": {"defect": "Br on Se's site", "site": ["Se", "2c", 0, 0.5, 0.25]}, "method": {"name": "HSE06 supercell at one k-point, with the atoms held where r²SCAN+rVV10 left them after a search in PBEsol, and corrected for its size", "program": "VASP 6.6.1, with our DFT code for the band gap and the permittivities, and pydefect 0.10.1 for the correction"}, "notes": ["Charges from +1 to −1 were calculated, in a supercell of 50 atoms whose images lie 11.0 Å apart. There, at one mean-value k-point, away from Γ, VASP relaxed eleven defect structures with PBEsol, and then, with r²SCAN+rVV10, the best at each charge that the defect held. A relaxation stops, often at its first step in the second functional, once it is predicted to gain under 4 meV more in the first or 8 meV in the second, and that gain is counted. One that runs out of steps may have up to 50 meV left. The size correction (after Kumagai and Oba) uses a static permittivity of 9.7 to 9.8 by axis. Of two sites it is on the one that is lowest at a charge of +1, by 0.11 eV in PBEsol. Its other charges were started only there, and on another site its levels may differ.", "Only the nearest neighbours are listed, so longer bonds may be left out.", "A shallow level's depth isn't the hybrid's own, since the model takes its mass and permittivity from the study in r²SCAN.", "The remaining notes are on the crystal's structure and ground state.", "The gap in r²SCAN+rVV10 is typically 20 to 30% too narrow, by our tests."], "caution": "Some of these results are doubtful; see the notes after them.", "values": {"host_band_gap_eV": 1.97, "stable_charges": [1, 0], "transition_levels": [{"charges": "+1/0", "above_valence_band_eV": 1.95, "below_conduction_band_eV": 0.02, "kind": "shallow donor"}]}, "structure": {"cell": {"a": 9.291, "c": 5.929}, "sites": [["Cd", "8g", 0.1036, 0.2903, 0.4995], ["Be", "2a", 0, 0, 0], ["Se", "2c", 0, 0.5, 0.25], ["Se", "8g", 0.085, 0.8198, 0.7844]], "relaxed_in": "r²SCAN+rVV10", "starting_structure": "a calculated one, made by putting other elements into a structure from the Materials Project or the Crystallography Open Database and relaxing it with the learned potential PET-OMat"}, "ground_state": {"method": "r²SCAN+rVV10", "program": "our DFT code", "energy_above_hull_meV_per_atom": 15, "magnetic_order": "none"}, "notes_on_the_results": {"notes": ["VASP then ran HSE06 on two of the defect's structures and on the perfect cell, with the atoms held. Those are the states that were stable in r²SCAN or might become so, and the hybrid hasn't tested any other charge. The valence-band top is the perfect cell's highest level, moved by r²SCAN's step from its k-point to the true top, and the gap of 2.0 eV is HSE06's by our DFT code.", "As the Fermi level rises through the gap, the defect's charge goes from +1 to 0. (+1/0) is shallow: no deeper state of its electron was found, and a hydrogen-like model with a calculated band mass of 0.14 free-electron masses binds it by roughly 0.02 eV. No negative state was found to be stable in the gap.", "Counting from the valence-band top, the study from r²SCAN+rVV10's energies, in the same gap, has (+1/0) shallow, about 0.02 eV from the conduction-band bottom by a hydrogen-like model.", "At a charge of +1, it has 4 Cd at 2.85 Å, where Se had 4 Cd at 2.63 Å.", "In HSE06 some of the charge is in a band at a charge of 0, so that state is left out.", "At a charge of −1 the extra electrons spread widely from each of the search's usual starting structures that settled in PBEsol, whose conduction band lies too low. So three distorted starting structures were relaxed again at a k-point where that band lies 0.74 eV higher. The lowest structure that kept those electrons localised was relaxed in r²SCAN+rVV10 at the usual k-point, and kept them there too.", "These further numbers aren't settled. A state at a charge of 0 isn't counted, since some of the charge is in a band. If it is counted, then by HSE06's own states, at +1 and 0, (+1/0) lies 0.66 eV inside the conduction band. The energy of so spread an electron depends on the cell. At its one k-point, the perfect crystal's lowest empty level lies 1.01 eV above the conduction-band bottom, and the electron gains up to 0.10 eV by exchange with itself."], "on_the_method": {"known_error": "Twenty donors' levels were 0.13 eV from measured ones on average, but the eight deeper than 0.1 eV were 0.3 off and the worst 1.2."}}, "run_times": {"this_property": ["Our DFT code, r²SCAN single point, 2 runs (10 atoms): 8 s (32 k-points) and 23 s (160 k-points) on 4 vCPUs (AMD EPYC).", "Our DFT code, r²SCAN single point with band energies, 2 runs (10 atoms, 32 k-points): 9 s (bands at 3 k-points) and 19 s (bands at 42 k-points) on 4 vCPUs (AMD EPYC).", "Our DFT code, HSE06 single point (10 atoms, 45 k-points): 55 s on 16 vCPUs (AMD EPYC).", "Our DFT code, r²SCAN single point with band energies (10 atoms, 5×5×5 k-mesh, bands at 4 k-points): 18 s on 4 vCPUs (AMD EPYC).", "Our DFT code, r²SCAN DFPT Γ-point phonons, permittivity and Born charges with their ground state (10 atoms, 81 k-points, 192-point k-mesh for the density and further k-points of its own for the field's response): 1.8 min on 16 vCPUs (AMD EPYC).", "pydefect, finite-size charge corrections, 12 runs: 2 to 3 s each on 4 vCPUs (AMD EPYC), summing to 29 s.", "Its runs, timed or not, include those on the perfect crystal, and the semilocal search for the defect's structures."]}}